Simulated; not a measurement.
{"formula": "Co3B7O13I", "space_group": "R3c", "property": "lattice thermal conductivity", "of": {"temperature_K": 300}, "method": {"name": "the phonons' Boltzmann equation with three-phonon, four-phonon and isotope scattering but none by spins, and wave-like tunnelling between branches, on forces from r²SCAN+U", "program": "The DFT code, phono3py 4.13 and FourPhonon 1.3, with our own scripts for the force constants", "known_error": "In our test of r²SCAN near 300 K on 44 crystals that are bonded in three dimensions, it lay typically 13% above single crystals' measured values and 50% above polycrystals', and one in ten was off by a factor of 2. None of those was a metal or a magnet, or held hydrogen."}, "notes": ["The conductivity is a mean over directions, for the perfect lattice as it is at 0 K, whether or not that survives to this temperature.", "The force constants were fitted to the forces in 48 randomly displaced supercells, with Born charges found by perturbation theory with PBEsol+U, on the crystal as relaxed in that, with a U of 3.32 eV on Co.", "The strongest bonds set the cubic forces' share, which says little of a loosely held atom.", "The carriers' medians are weighted by the heat that each mode carries, and that of the free path needn't be the product of the other two. These medians follow whichever modes still carry the heat, so more scattering can raise them.", "Branches are counted from the lowest at each wavevector.", "The phonons' mesh has 225 wavevectors, and a listed mode's share of the heat is that of all its equivalent wavevectors together. The modes nearest Γ also stand for the longer waves that the mesh misses, so their shares, and those of the lowest frequencies, depend on the mesh.", "Tunnelling between branches is in the conductivity, and is left out of the shares of the heat and of the medians.", "The heat capacity and the diffusivity too are the vibrations' alone.", "Wavevectors q are in the reciprocal axes of the conventional cell.", "The values leave out spin–orbit coupling.", "The remaining notes are on the crystal's structure and ground state.", "In our tests on oxides, the gap in r²SCAN with a U missed measured ones by 0.5 eV on average, and was about as often too wide as too narrow.", "With spin–orbit coupling a gap in r²SCAN+U is usually too narrow, so it needn't be nearer the real one than the gap without.", "r²SCAN+U can choose the wrong magnetic order, or give one to a crystal that really has none.", "With a U, an order of the d orbitals can distort a crystal far more than it really does."], "caution": "The crystal's structure or ground state is in some doubt; see the notes after the results.", "values": {"conductivity_W_per_m_K": 6.5, "conductivity_by_axis_W_per_m_K": {"a": 5.8, "b": 5.8, "c": 8.0}, "isotopically_pure_conductivity_W_per_m_K": 6.5, "conductivity_in_100_nm_grains_W_per_m_K": 4.2, "conductivity_by_axis_within_one_100_nm_grain_W_per_m_K": {"a": 4.0, "b": 4.0, "c": 4.5}, "frequency_below_which_heat_is_carried_in_100_nm_grains_cm-1": {"50%": 116, "90%": 387}, "percent_of_heat_by_the_lowest_three_branches_in_100_nm_grains": 43, "lattice_thermal_diffusivity_mm2_per_s": 2.7, "isochoric_heat_capacity_MJ_per_m3_K": 2.42, "heat_carriers": {"median_free_path_nm": 60, "median_speed_km_per_s": 3.3, "median_lifetime_ps": 21, "percent_of_heat_capacity_that_carries_half_the_heat": 0.51}, "frequency_below_which_heat_is_carried_cm-1": {"50%": 68, "90%": 299}, "percent_of_heat_by_frequency_cm-1": {"0 to 50": 33, "50 to 100": 33, "100 to 150": 11, "150 to 200": 7, "200 to 250": 3, "250 to 300": 4, "300 to 350": 3, "350 to 400": 1, "400 to 450": 1, "over 450": 5}, "percent_of_heat_by_branch": {"1": 26, "2": 22, "3": 16, "4": 1, "5": 1, "6": 0, "7 to 144": 34}, "modes_that_carry_the_most_heat": [{"branch": 3, "at": "q = (0, 0, 1/3)", "equivalent_wavevectors": 2, "frequency_cm-1": 41, "speed_km_per_s": 7.4, "lifetime_ps": 70, "percent_of_heat": 5.9}, {"branch": 1, "at": "q = (1/5, 0, 0)", "equivalent_wavevectors": 6, "frequency_cm-1": 40, "speed_km_per_s": 4.0, "lifetime_ps": 41, "percent_of_heat": 5.5}, {"branch": 2, "at": "q = (0, 0, 1/3)", "equivalent_wavevectors": 2, "frequency_cm-1": 24, "speed_km_per_s": 4.5, "lifetime_ps": 140, "percent_of_heat": 4.5}, {"branch": 1, "at": "q = (0, 0, 1/3)", "equivalent_wavevectors": 2, "frequency_cm-1": 24, "speed_km_per_s": 4.5, "lifetime_ps": 140, "percent_of_heat": 4.5}, {"branch": 3, "at": "q = (1/5, 0, 0)", "equivalent_wavevectors": 6, "frequency_cm-1": 66, "speed_km_per_s": 4.9, "lifetime_ps": 21, "percent_of_heat": 4.3}, {"branch": 1, "at": "q = (1/5, 0, 1/3)", "equivalent_wavevectors": 6, "frequency_cm-1": 47, "speed_km_per_s": 3.9, "lifetime_ps": 31, "percent_of_heat": 3.3}, {"branch": 2, "at": "q = (1/5, 0, 0)", "equivalent_wavevectors": 6, "frequency_cm-1": 44, "speed_km_per_s": 4.4, "lifetime_ps": 18, "percent_of_heat": 3.0}, {"branch": 2, "at": "q = (1/5, 0, 1/3)", "equivalent_wavevectors": 6, "frequency_cm-1": 51, "speed_km_per_s": 4.0, "lifetime_ps": 26, "percent_of_heat": 3.0}], "heat_capacity_weighted_anharmonic_linewidth_percent_of_frequency": 0.92, "cubic_forces_at_classical_thermal_displacements_percent_of_harmonic": 10, "four_phonon_percent_of_heat_carrying_phonons_scattering": 6, "tunnelling_percent_of_conductivity": 10}, "structure": {"cell": {"a": 8.583, "c": 21.198}, "sites": [["Co", "18b", 0.0236, 0.5106, 0], ["B", "6a", 0, 0, 0.1014], ["B", "18b", 0.0026, 0.501, 0.2528], ["B", "18b", 0.1015, 0.2042, 0.4754], ["O", "6a", 0, 0, 0.4932], ["O", "18b", 0.0008, 0.1601, 0.6059], ["O", "18b", 0.0225, 0.2188, 0.9163], ["O", "18b", 0.0248, 0.4378, 0.6915], ["O", "18b", 0.0728, 0.3761, 0.134], ["I", "6a", 0, 0, 0.2573]], "relaxed_in": "r²SCAN+U (U = 2.3 eV on Co)", "starting_structure": "a measured one from the Crystallography Open Database"}, "ground_state": {"method": "r²SCAN+U", "program": "dft", "energy_above_hull_meV_per_atom": 0, "magnetic_order": "antiferromagnetic"}, "notes_on_the_results": {"notes": ["The forces are those of the antiferromagnetic state that was calculated, at 0 K. Its spins or orbitals then have less symmetry than the crystal, so the fit averages the force constants over their domains, and misses the harmonic forces by 0.9%. Heat that the spins carry is left out, and so is their scattering of phonons. That scattering would lower the lattice's part, above all where the spins are disordered. In our test at 300 K, MnF₂, MnO and MnTe, and NiO and Fe₂O₃ with a U, came out at 0.7 to 1.4 times their measured conductivities, but Cr₂O₃ at 3.4 times.", "The conductivity would be 9% higher without four-phonon scattering, and unchanged in the relaxation-time approximation.", "Our own correction for the longest sound waves, which phono3py's mesh samples poorly, gives 12% of the conductivity.", "The grains' walls are taken to scatter every phonon. The conductivity in grains includes 0.63 W/(m K) of tunnelling, which was calculated again with the walls' scattering added to the modes' widths. The values by axis within one grain include tunnelling.", "Tunnelling isn't calculated again for the mean values without four-phonon scattering and with one isotope of each element, but is held at 0.63 W/(m K).", "By the fitted force constants, the lowest optical mode at Γ is 75 cm⁻¹, moving the atoms mostly perpendicular to c, with 73% of its kinetic energy on I and 24% on Co; and the lowest mode of the waves that double the cell, at q = (0, 0, 3/2), is 73 cm⁻¹, moving the atoms mostly perpendicular to c, with 62% of its kinetic energy on I and 28% on Co. A mode can be low because its atoms are heavy, so these shares needn't show which atom is held most loosely.", "A separate calculation of its harmonic spectrum, by frozen waves, found no imaginary mode at its own wavevectors.", "The remaining notes are on the crystal's structure and ground state.", "The crystal's relaxation began in space group F-43c with 48 atoms in the primitive cell, and didn't keep that symmetry.", "The ground state's band edges weren't searched for again with spin–orbit coupling, so its gap with that may be too wide."]}, "run_times": {"this_property": ["Drawing of randomly displaced supercells: 8 s on 4 vCPUs (AMD EPYC).", "r²SCAN+U single point, 52 runs (spin-polarised): from 44 s (144 atoms, 2 k-points) to 7.9 min (240 atoms, 4 k-points) on 16 vCPUs, summing to 2.7 h.", "PBEsol+U single point, 3 runs (48 atoms, spin-polarised): from 40 s (3×3×3 k-mesh) to 1.9 min (96 k-points) on 16 vCPUs (AMD EPYC), summing to 3.4 min.", "PBEsol+U search for the lowest filling of the orbitals (48 atoms, 9 k-points, spin-polarised, light settings): 4.2 min on 4 vCPUs (AMD EPYC).", "PBEsol+U relaxation (48 atoms, 3×3×3 k-mesh, spin-polarised, 7 steps): 80 s on 16 vCPUs (AMD EPYC).", "PBEsol+U single point with band energies, 3 runs (48 atoms, 96 k-points, spin-polarised): from 2.2 min (bands at 30 k-points) to 3.4 min (bands at 121 k-points) on 16 vCPUs (AMD EPYC), summing to 8.5 min.", "PBEsol+U DFPT permittivity and Born charges with their ground state (48 atoms, 48 k-points, 4×4×4 k-mesh for the field's response in a reduced basis, spin-polarised): 12 min on 32 vCPUs (Intel Xeon).", "phono3py and FourPhonon, phonon Boltzmann transport with three-phonon scattering and randomly sampled four-phonon processes, after a fit of force constants to given forces (48 atoms, 225 three-phonon q-points): 21 min on 16 vCPUs (AMD EPYC).", "Together these used 58 vCPU-hours."]}}